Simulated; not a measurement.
{"material": "amorphous SiO₂/largely crystalline HfO₂ with an oxide layer of 75% Nb and 25% Ca", "family": "dipole layers between amorphous silica and largely crystalline hafnia", "design": {"dopant": "Ca", "codopant": "Nb", "share": 75}, "added_cations_1e14_per_cm2": {"Ca": 1.81, "Nb": 5.44}, "method": "Learned potentials made this structure. NEP89 quenched the two films, and PET-MAD relaxed them, and then, with every mass set to 25 u, melted the middle of the stack at 5000 K, held it at 3200 K for 4.5 ps, cooled it to 1400 K in 9 ps and then to 100 K, and relaxed it. r²SCAN at 500 eV (PAW, Γ point, dipole correction) then relaxed it for up to 12 steps, towards 0.12 eV/Å. Atoms tagged 0 stayed where the potentials put them, and those tagged 2 moved as one body. The undoped stacks' and crystalline oxides' values were calculated beforehand in the DFT code, with the same PAW files. A threshold shift is the vacuum step of a blank, which is the same stack with a layer of HfO₂, less this stack's.", "check_against_measurements": "This method missed its check: for six elements, differences between mean shifts were 0.32 V off, where 0.25 was allowed and predicting no change gives 0.44. That supports a large change's direction, and not its size. The other quantities are unchecked. No measured shift was compared for Ca. No measured shift was compared for Nb.", "limits": "There is no silicon channel, gate metal or fixed charge, and the layer was put at the interface by hand. The potentials have no explicit long-range electrostatics. PET-MAD's energies favour large dipoles more than r²SCAN's do, so it probably exaggerates differences between layers. The slab's free faces can set its gap. The melt's height is fixed by an assumed volume for each oxide, which the added thickness mostly repeats.", "note": "This is one small glass. Its step scatters from glass to glass by 0.6 to 1.2 V, depending on the layer, so only the mean of many is a prediction. A state's shares are as the DFT code divides it among the atoms, and another division would give other shares.", "zero_of_the_shifts": "The blank only adds HfO₂ to HfO₂, which should shift nothing, yet its vacuum step lies 0.26 ± 0.05 V from that of the stack with no layer, for an unknown cause. So the zero of these shifts is unsure by about that much, and those from the blank were mostly more negative than the measured ones.", "threshold_shift_of_all_cells_V": {"mean": -0.289, "standard_error": 0.073, "cells": 126, "mean_from_the_stack_with_no_layer": -0.029}, "r2SCAN": {"vacuum_step_hafnia_less_silica_eV": -2.248, "slab_gap_eV": 2.071, "highest_filled_state_shares": {"O": 0.94, "Si": 0.04, "Hf": 0.0, "Nb": 0.0, "Ca": 0.02}, "lowest_empty_state_shares": {"O": 0.31, "Si": 0.0, "Hf": 0.05, "Nb": 0.63, "Ca": 0.0}, "threshold_shift_V": 0.852, "largest_force_left_eV_per_angstrom": 0.071, "dopants": {"Ca": {"effective_coordination_number": 4.76, "oxygen_bond_angstrom": 2.339, "share_of_its_oxygens_on_Si": 0.3, "share_of_its_oxygens_on_Hf": 0.4}, "Nb": {"effective_coordination_number": 4.75, "oxygen_bond_angstrom": 1.932, "share_of_its_oxygens_on_Si": 0.15, "share_of_its_oxygens_on_Hf": 0.58}}, "Si_O_Si_bridges": 45, "oxygens_on_one_Si": 6, "O_O_bonds": 0}, "structure_from_the_learned_potentials": {"cell_angstrom": [10.5, 10.5, 30.0], "elements": "O O Si O Si O O O O O Si Si O O O O O O O Si O O Si O O O O O Si O O O O Si O Si O Si O O Si O O O Si O O O Si O Si Si Si Si Si O O O O O O O O O Si Si Si Si O Si O Si O O O Hf O O O O O O O Hf Hf O O O O O Hf Hf O O O O O O Hf Hf O O Hf O Hf O O Hf Hf O Hf Hf O O Hf O Hf O O Hf O O O O O O Hf O Hf O O Hf O O O Hf O Hf Hf O O Hf Hf O O O O O O O O O O Nb O Ca Nb O O Nb O O O Nb O Ca O Nb Nb", "tags": "1110110010000111110001001100101010111010100110110100000000110000011111112122121211122221112122111121111112211221122212222121222211221112112221121111111111111111111111111", "positions_angstrom": [[2.52, 3.554, 12.268], [10.226, 4.653, 9.769], [2.113, 0.429, 9.77], [2.556, 7.418, 8.959], [0.129, 1.743, 11.774], [7.086, 1.27, 13.251], [2.048, 0.667, 8.132], [3.734, 3.728, 6.198], [1.312, 9.569, 10.119], [0.396, 8.59, 7.914], [4.088, 7.032, 8.609], [5.14, 9.681, 7.08], [4.251, 5.845, 7.521], [1.381, 1.613, 10.629], [0.558, 8.501, 16.374], [8.744, 2.555, 14.678], [0.182, 7.281, 10.085], [7.803, 4.124, 12.698], [7.866, 5.01, 7.809], [4.957, 4.532, 6.883], [5.914, 10.472, 8.281], [8.224, 10.477, 9.564], [1.022, 4.642, 8.772], [4.654, 8.32, 7.819], [4.948, 2.904, 12.752], [6.166, 6.144, 12.041], [7.579, 8.41, 8.11], [7.849, 2.363, 8.549], [5.89, 1.658, 12.254], [9.134, 9.117, 6.038], [0.28, 0.636, 12.874], [1.551, 3.405, 7.86], [7.096, 4.396, 10.168], [1.189, 8.236, 9.262], [4.953, 0.312, 12.308], [10.212, 5.938, 10.814], [4.208, 3.94, 17.124], [7.139, 3.821, 8.629], [3.522, 5.874, 11.963], [9.204, 5.132, 5.666], [2.273, 4.96, 11.506], [6.347, 9.361, 6.004], [3.873, 10.435, 6.406], [2.246, 4.847, 9.862], [4.768, 6.768, 11.487], [7.524, 7.031, 5.923], [8.721, 6.139, 11.372], [9.301, 1.9, 10.828], [2.306, 0.413, 6.548], [3.654, 10.468, 10.166], [7.704, 5.474, 6.261], [7.001, 9.549, 9.104], [0.225, 5.644, 6.054], [2.143, 3.384, 6.318], [7.676, 8.526, 6.485], [5.615, 3.677, 8.1], [6.231, 4.824, 5.854], [2.024, 1.841, 5.815], [4.946, 6.643, 9.883], [6.594, 1.765, 10.788], [0.423, 7.21, 5.598], [0.58, 5.734, 7.648], [1.295, 9.807, 5.883], [1.266, 4.502, 5.489], [0.193, 8.676, 6.323], [7.401, 5.198, 11.539], [9.097, 3.734, 13.596], [8.01, 1.529, 9.973], [10.358, 3.15, 12.736], [4.733, 9.708, 11.142], [7.461, 4.237, 16.685], [3.502, 3.219, 13.525], [9.291, 6.822, 22.676], [10.365, 3.416, 16.654], [7.542, 9.575, 24.449], [5.794, 8.286, 24.07], [3.949, 0.121, 20.886], [2.296, 4.303, 22.486], [5.825, 7.828, 18.782], [4.046, 1.892, 24.508], [5.802, 2.626, 18.821], [9.447, 5.005, 14.59], [7.263, 1.553, 17.046], [9.298, 3.044, 24.074], [0.543, 0.459, 22.975], [5.8, 4.294, 22.489], [0.547, 1.893, 24.503], [2.381, 5.264, 18.785], [0.581, 5.436, 20.765], [7.506, 2.844, 20.603], [9.292, 8.287, 24.068], [9.314, 9.217, 20.395], [4.039, 9.577, 24.444], [7.543, 7.135, 24.496], [4.091, 2.879, 20.636], [2.284, 2.441, 18.907], [4.088, 5.442, 20.765], [9.15, 10.408, 18.771], [7.543, 5.704, 22.97], [4.051, 1.372, 19.234], [7.599, 0.111, 20.858], [2.154, 7.98, 18.602], [5.85, 9.19, 20.379], [0.737, 8.142, 20.664], [0.512, 1.406, 19.07], [4.041, 7.137, 24.496], [4.044, 4.332, 24.441], [2.323, 3.957, 20.372], [7.566, 1.322, 19.148], [0.539, 9.578, 24.44], [4.042, 5.706, 22.97], [7.576, 6.606, 18.959], [7.573, 5.393, 20.776], [7.548, 1.89, 24.511], [4.044, 0.459, 22.982], [0.545, 4.333, 24.437], [4.182, 6.607, 18.914], [5.797, 9.545, 22.491], [2.294, 6.825, 22.672], [5.798, 3.041, 24.076], [2.296, 1.573, 22.687], [3.726, 6.623, 16.921], [5.793, 6.819, 22.679], [0.553, 0.167, 20.738], [2.291, 9.549, 22.486], [9.296, 4.298, 22.486], [2.296, 3.044, 24.072], [5.797, 1.57, 22.694], [2.715, 5.073, 16.496], [2.434, 10.37, 18.945], [9.294, 1.573, 22.69], [7.545, 0.456, 22.983], [7.585, 8.101, 20.506], [8.837, 10.418, 15.326], [5.894, 10.325, 15.22], [2.292, 8.289, 24.065], [3.931, 8.122, 20.459], [5.819, 4.069, 20.412], [0.543, 5.708, 22.964], [7.548, 4.331, 24.444], [9.288, 9.548, 22.489], [9.28, 3.923, 20.392], [0.582, 6.519, 19.03], [0.544, 7.137, 24.492], [5.617, 2.388, 15.293], [8.185, 6.674, 17.038], [0.851, 5.626, 11.94], [3.055, 9.668, 15.628], [0.902, 0.556, 17.111], [0.558, 2.901, 20.619], [9.297, 2.432, 18.929], [4.32, 8.296, 11.856], [5.852, 5.322, 18.8], [5.963, 3.241, 16.924], [9.354, 5.176, 18.788], [0.289, 1.364, 14.921], [9.463, 4.95, 16.514], [4.098, 1.159, 17.144], [5.787, 0.116, 19.031], [4.266, 0.675, 15.411], [0.671, 5.898, 16.957], [3.098, 1.801, 14.296], [3.207, 4.385, 14.644], [2.32, 9.16, 20.432], [6.121, 9.197, 10.422], [8.917, 8.791, 16.855], [9.48, 7.775, 18.93], [1.87, 9.424, 17.08], [7.493, 1.092, 15.1]]}, "structure_after_r2SCAN": {"cell_angstrom": [10.5, 10.5, 30.0], "elements": "O O Si O Si O O O O O Si Si O O O O O O O Si O O Si O O O O O Si O O O O Si O Si O Si O O Si O O O Si O O O Si O Si Si Si Si Si O O O O O O O O O Si Si Si Si O Si O Si O O O Hf O O O O O O O Hf Hf O O O O O Hf Hf O O O O O O Hf Hf O O Hf O Hf O O Hf Hf O Hf Hf O O Hf O Hf O O Hf O O O O O O Hf O Hf O O Hf O O O Hf O Hf Hf O O Hf Hf O O O O O O O O O O Nb O Ca Nb O O Nb O O O Nb O Ca O Nb Nb", "tags": "1110110010000111110001001100101010111010100110110100000000110000011111112122121211122221112122111121111112211221122212222121222211221112112221121111111111111111111111111", "positions_angstrom": [[2.708, 3.47, 12.207], [10.251, 4.647, 9.787], [2.194, 0.4, 9.748], [2.556, 7.418, 8.959], [0.25, 1.699, 11.634], [7.415, 1.073, 13.008], [2.048, 0.667, 8.132], [3.734, 3.728, 6.198], [1.362, 9.568, 10.114], [0.396, 8.59, 7.914], [4.088, 7.032, 8.609], [5.14, 9.681, 7.08], [4.251, 5.845, 7.521], [1.507, 1.637, 10.539], [1.166, 8.133, 16.087], [9.073, 2.332, 14.476], [0.216, 7.276, 10.124], [7.931, 4.027, 12.689], [7.866, 5.01, 7.809], [4.957, 4.532, 6.883], [5.914, 10.472, 8.281], [8.278, 10.432, 9.494], [1.022, 4.642, 8.772], [4.654, 8.32, 7.819], [5.217, 2.823, 12.638], [6.232, 6.07, 12.045], [7.579, 8.41, 8.11], [7.849, 2.363, 8.549], [6.119, 1.541, 12.182], [9.134, 9.117, 6.038], [0.445, 0.598, 12.733], [1.551, 3.405, 7.86], [7.14, 4.368, 10.18], [1.189, 8.236, 9.262], [5.101, 0.245, 12.368], [10.285, 5.916, 10.847], [4.794, 3.664, 16.926], [7.139, 3.821, 8.629], [3.589, 5.831, 11.945], [9.204, 5.132, 5.666], [2.362, 4.894, 11.483], [6.347, 9.361, 6.004], [3.873, 10.435, 6.406], [2.277, 4.823, 9.844], [4.842, 6.717, 11.487], [7.524, 7.031, 5.923], [8.799, 6.086, 11.435], [9.407, 1.83, 10.711], [2.306, 0.413, 6.548], [3.716, 10.432, 10.222], [7.704, 5.474, 6.261], [7.001, 9.549, 9.104], [0.225, 5.644, 6.054], [2.143, 3.384, 6.318], [7.676, 8.526, 6.485], [5.615, 3.677, 8.1], [6.231, 4.824, 5.854], [2.024, 1.841, 5.815], [4.973, 6.657, 9.878], [6.664, 1.674, 10.679], [0.423, 7.21, 5.598], [0.58, 5.734, 7.648], [1.295, 9.807, 5.883], [1.266, 4.502, 5.489], [0.193, 8.676, 6.323], [7.485, 5.133, 11.558], [9.304, 3.586, 13.449], [8.095, 1.478, 9.896], [10.524, 3.132, 12.491], [4.795, 9.658, 11.181], [8.07, 3.86, 16.587], [3.77, 3.081, 13.381], [9.956, 6.331, 22.437], [10.986, 3.094, 16.296], [8.206, 9.084, 24.211], [6.458, 7.795, 23.831], [4.607, -0.341, 20.633], [2.96, 3.812, 22.248], [6.478, 7.422, 18.564], [4.71, 1.401, 24.27], [6.398, 2.222, 18.588], [9.771, 4.807, 14.452], [7.788, 1.187, 16.791], [9.962, 2.553, 23.835], [1.207, -0.032, 22.737], [6.464, 3.803, 22.251], [1.212, 1.402, 24.264], [3.003, 4.903, 18.602], [1.213, 4.973, 20.544], [8.151, 2.393, 20.335], [9.956, 7.796, 23.83], [9.939, 8.8, 20.153], [4.703, 9.086, 24.205], [8.207, 6.644, 24.258], [4.725, 2.429, 20.408], [2.916, 2.052, 18.664], [4.745, 4.981, 20.541], [9.758, 9.995, 18.521], [8.208, 5.212, 22.731], [4.683, 0.947, 18.985], [8.236, -0.326, 20.605], [2.671, 7.642, 18.367], [6.483, 8.78, 20.132], [1.371, 7.688, 20.479], [1.163, 0.99, 18.839], [4.705, 6.646, 24.257], [4.708, 3.841, 24.203], [2.961, 3.524, 20.138], [8.204, 0.911, 18.862], [1.203, 9.087, 24.202], [4.706, 5.215, 22.731], [8.222, 6.206, 18.76], [8.232, 4.937, 20.556], [8.212, 1.399, 24.272], [4.708, -0.032, 22.743], [1.209, 3.842, 24.199], [4.863, 6.175, 18.697], [6.462, 9.054, 22.253], [2.958, 6.334, 22.433], [6.462, 2.55, 23.838], [2.96, 1.082, 22.449], [4.299, 6.335, 16.76], [6.457, 6.328, 22.441], [1.209, -0.292, 20.485], [2.955, 9.058, 22.247], [9.96, 3.807, 22.248], [2.961, 2.553, 23.833], [6.461, 1.078, 22.456], [3.238, 4.799, 16.361], [3.074, 9.983, 18.681], [9.958, 1.082, 22.451], [8.209, -0.035, 22.744], [8.224, 7.67, 20.297], [9.325, 10.12, 15.069], [6.35, 10.045, 14.946], [2.957, 7.798, 23.827], [4.544, 7.677, 20.189], [6.462, 3.622, 20.18], [1.207, 5.217, 22.726], [8.212, 3.84, 24.206], [9.952, 9.057, 22.251], [9.923, 3.481, 20.147], [1.197, 6.126, 18.838], [1.208, 6.646, 24.253], [6.129, 2.118, 15.065], [8.794, 6.328, 16.841], [0.951, 5.573, 11.944], [3.591, 9.4, 15.326], [1.474, 0.173, 16.886], [1.198, 2.448, 20.392], [9.954, 2.026, 18.655], [4.411, 8.246, 11.902], [6.507, 4.909, 18.592], [6.513, 2.907, 16.719], [9.976, 4.777, 18.572], [0.732, 1.177, 14.784], [9.998, 4.601, 16.325], [4.679, 0.839, 16.886], [6.424, -0.296, 18.778], [4.732, 0.436, 15.117], [1.238, 5.555, 16.784], [3.441, 1.67, 14.205], [3.613, 4.246, 14.501], [2.935, 8.731, 20.163], [6.173, 9.183, 10.44], [9.52, 8.441, 16.568], [10.115, 7.384, 18.702], [2.463, 9.056, 16.806], [7.946, 0.758, 14.828]]}, "run_times": ["melt and quench of 2 cells with the learned potential PET-MAD, 64 runs (169 atoms): 3,051 to 6,367 s each on 4 vCPUs (AMD EPYC).", "r²SCAN relaxation, 128 runs (169 atoms): 98 to 828 s each on 16 vCPUs (AMD EPYC, Intel Xeon).", "HSE06 single point, 3 runs (169 atoms): 492 to 898 s each on 16 vCPUs (AMD EPYC, Intel Xeon)."]}